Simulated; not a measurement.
{"formula": "Li2PaF7", "space_group": "C2/c", "property": "band gap", "method": {"name": "HSE06, without phonons or spin–orbit coupling, but for the values that name the coupling", "program": "dft", "known_error": "In our three tests on gaps that end in an empty f level, HSE06 without spin–orbit coupling lay 0 to 1.1 eV above the measured optical gap."}, "notes": ["HSE06's band edges were sought on its k-mesh, at points where the ground state's bands lie at or near their edges, and where its own levels pointed to a narrower gap. So a place that symmetry doesn't fix is usually taken from those bands, and is only rough.", "The change that spin–orbit coupling makes to the gap is from HSE06 made self-consistent with it.", "Coordinates of k are in the reciprocal axes of the conventional cell.", "The remaining notes are on the crystal's structure and ground state.", "Few compounds of Pa have been made, so a missing competing phase is likelier than usual."], "structure": {"cell": {"a": 11.803, "b": 5.819, "c": 7.994, "beta": 120.7}, "sites": [["Li", "8f", 0.1893, 0.1268, 0.297], ["Pa", "4e", 0, 0.6373, 0.25], ["F", "4e", 0, 0.0048, 0.25], ["F", "8f", 0.0614, 0.3041, 0.0527], ["F", "8f", 0.1575, 0.3945, 0.4177], ["F", "8f", 0.1799, 0.2318, 0.7625]], "relaxed_in": "r²SCAN", "starting_structure": "a guess, made by putting other elements into another crystal's structure, and relaxing or resizing it with learned potentials"}, "values": {"band_gap_eV": 6.42, "gap_type": "direct", "valence_top_at": "near k = (0.31, 0, 0.29)", "conduction_bottom_at": "near k = (0.31, 0, 0.29)", "least_direct_gap_eV": 6.42, "band_gap_with_spin_orbit_eV": 6.1, "least_direct_gap_with_spin_orbit_eV": 6.1}, "ground_state": {"method": "r²SCAN", "program": "dft", "energy_above_hull_meV_per_atom": 10, "band_gap_eV": 4.7, "band_gap_with_spin_orbit_eV": 4.39, "magnetic_order": "none"}, "notes_on_the_results": {"notes": ["The conduction bands are as low at a point near k = (0.04, 0, −0.36), to within 0.01 eV."]}, "run_times": {"this_property": ["HSE06 single point with band energies, 2 runs (20 atoms): 35 s (18 k-points, bands at 4 k-points) and 3.1 min (30 k-points, bands at 9 k-points) on 16 vCPUs (Intel Xeon).", "HSE06+SOC single point with band energies (20 atoms, 18 k-points, bands at 4 k-points): 7.8 min on 16 vCPUs (Intel Xeon).", "Together these used 3.1 vCPU-hours."]}}